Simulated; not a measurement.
{"material": "amorphous SiO₂/largely crystalline HfO₂ with an oxide layer of 50% Dy and 50% Nd", "family": "dipole layers between amorphous silica and largely crystalline hafnia", "design": {"dopant": "Dy", "codopant": "Nd", "share": 50}, "added_cations_1e14_per_cm2": {"Dy": 3.63, "Nd": 3.63}, "method": "Learned potentials made this structure. NEP89 quenched the two films, and PET-MAD relaxed them, and then, with every mass set to 25 u, melted the middle of the stack at 5000 K, held it at 3200 K for 4.5 ps, cooled it to 1400 K in 9 ps and then to 100 K, and relaxed it. r²SCAN in our DFT code at 500 eV (PAW, Γ point, dipole correction) then relaxed it for up to 12 steps, towards 0.12 eV/Å. Atoms tagged 0 stayed where the potentials put them, and those tagged 2 moved as one body. The undoped stacks' and crystalline oxides' values were calculated beforehand in our DFT code, with the same PAW files. A threshold shift is the vacuum step of a blank, which is the same stack with a layer of HfO₂, less this stack's. The learned potential is poor for open 4f shells, so it melted Y in place of Dy, and only the DFT relaxation tells the two apart. There Dy is trivalent, with its 4f electrons held in the core, so their levels are left out of the gap. The learned potential is poor for open 4f shells, so it melted La in place of Nd, and only the DFT relaxation tells the two apart. There Nd is trivalent, with its 4f electrons held in the core, so their levels are left out of the gap.", "check_against_measurements": "This method missed its check: for six elements, differences between mean shifts were 0.32 V off, where 0.25 was allowed and predicting no change gives 0.44. That supports a large change's direction, and not its size. The other quantities are unchecked. Measured with Dy alone, in other stacks: about −0.25 V from a 1 nm cap, of which an unknown share reached the interface (Van Elshocht et al., Journal of Vacuum Science and Technology B 27, 209, 2009). No measured shift was compared for Nd.", "limits": "There is no silicon channel, gate metal or fixed charge, and the layer was put at the interface by hand. The potentials have no explicit long-range electrostatics. PET-MAD's energies favour large dipoles more than r²SCAN's do, so it probably exaggerates differences between layers. The slab's free faces can set its gap. The melt's height is fixed by an assumed volume for each oxide, which the added thickness mostly repeats.", "note": "This is one small glass. Its step scatters from glass to glass by 0.6 to 1.2 V, depending on the layer, so only the mean of many is a prediction. A state's shares are as our DFT code divides it among the atoms, and another division would give other shares.", "caution": "Some of these results are doubtful; see the notes after them.", "zero_of_the_shifts": "The blank only adds HfO₂ to HfO₂, which should shift nothing, yet its vacuum step lies 0.26 ± 0.05 V from that of the stack with no layer, for an unknown cause. So the zero of these shifts is unsure by about that much, and those from the blank were mostly more negative than the measured ones.", "threshold_shift_of_all_cells_V": {"mean": -0.592, "standard_error": 0.069, "cells": 128, "mean_from_the_stack_with_no_layer": -0.327}, "r2SCAN": {"vacuum_step_hafnia_less_silica_eV": -0.367, "slab_gap_eV": 3.777, "highest_filled_state_shares": {"O": 0.94, "Si": 0.0, "Hf": 0.02, "Dy": 0.02, "Nd": 0.02}, "lowest_empty_state_shares": {"O": 0.59, "Si": 0.29, "Hf": 0.02, "Dy": 0.04, "Nd": 0.05}, "threshold_shift_V": -1.204, "largest_force_left_eV_per_angstrom": 1.243, "dopants": {"Dy": {"effective_coordination_number": 5.34, "oxygen_bond_angstrom": 2.281, "share_of_its_oxygens_on_Si": 0.38, "share_of_its_oxygens_on_Hf": 0.62}, "Nd": {"effective_coordination_number": 5.32, "oxygen_bond_angstrom": 2.372, "share_of_its_oxygens_on_Si": 0.44, "share_of_its_oxygens_on_Hf": 0.67}}, "Si_O_Si_bridges": 41, "oxygens_on_one_Si": 14, "O_O_bonds": 0}, "structure_from_the_learned_potentials": {"cell_angstrom": [10.5, 10.5, 29.0], "elements": "O Si Si O O Si Si O O Si O O O O O O Si Si O O O O O Si O O O O O Si O O Si Si Si O O O O O Si O Si O O Si O Si O O O O O O Si Si Si O Si O Si O O O O O Si Si Si O O O O O O O Hf O O Hf Hf O Hf O Hf O O Hf O O O Hf O O Hf O Hf O O Hf O O O O Hf O O O Hf Hf O O O Hf O Hf O Hf O O O Hf O Hf O Hf O O O Hf O O Hf O O Hf O Hf O O O Hf O O O Dy O O O O Nd O Nd Dy O O O Dy O O Dy O Nd Nd", "tags": "01110110100100100000110011110000010110001101001101000110001101001101100012212112121121211212222111121122221221122221211121122112121112212211212211111111111111111111", "positions_angstrom": [[3.617, 1.126, 7.209], [9.221, 3.246, 10.853], [8.733, 9.876, 11.424], [8.044, 0.271, 10.157], [2.63, 7.328, 5.382], [6.324, 2.972, 11.595], [2.435, 1.03, 11.069], [6.095, 4.151, 5.619], [7.015, 6.407, 9.82], [1.507, 3.139, 6.005], [9.418, 0.23, 5.836], [1.915, 8.184, 9.873], [2.141, 4.634, 5.766], [0.182, 6.115, 5.828], [6.102, 2.826, 9.972], [10.441, 2.784, 5.673], [6.279, 2.517, 5.81], [1.749, 6.162, 6.158], [7.219, 9.412, 6.688], [8.988, 1.961, 7.759], [1.157, 0.153, 10.593], [7.94, 2.963, 11.857], [2.459, 2.173, 5.108], [8.832, 9.543, 6.789], [6.857, 6.612, 13.369], [4.955, 7.563, 11.011], [9.446, 6.263, 11.1], [1.662, 8.726, 12.435], [9.32, 8.074, 6.393], [2.61, 7.685, 8.478], [4.846, 8.746, 6.149], [6.202, 2.205, 7.408], [6.778, 5.261, 6.61], [5.829, 5.345, 13.468], [9.443, 6.507, 6.764], [9.818, 1.943, 10.081], [7.471, 8.995, 11.877], [1.699, 2.822, 7.6], [9.465, 6.393, 8.396], [7.808, 2.2, 5.358], [0.024, 5.521, 12.163], [5.744, 4.4, 12.124], [3.26, 8.761, 5.926], [8.664, 4.267, 9.715], [5.09, 1.649, 5.093], [9.194, 1.832, 6.134], [2.866, 1.857, 9.747], [1.063, 9.083, 10.999], [9.324, 9.931, 8.287], [5.66, 1.669, 12.24], [3.969, 6.852, 8.792], [2.619, 8.9, 7.403], [6.53, 4.688, 8.11], [9.028, 0.397, 12.637], [8.693, 0.177, 14.236], [3.077, 2.262, 8.236], [6.088, 8.315, 7.055], [6.265, 6.781, 6.565], [8.623, 5.898, 9.75], [2.417, 1.793, 12.46], [3.602, 1.123, 5.578], [3.601, 10.411, 11.271], [8.343, 5.433, 6.265], [1.749, 6.509, 7.766], [9.934, 8.94, 10.92], [10.056, 5.686, 13.713], [5.746, 3.326, 8.487], [9.109, 0.918, 9.023], [5.49, 7.065, 9.603], [5.972, 8.356, 8.688], [3.092, 10.142, 5.075], [4.138, 3.494, 8.336], [4.44, 2.573, 19.089], [0.303, 7.844, 21.901], [0.352, 9.595, 23.856], [1.288, 9.736, 20.104], [1.718, 9.594, 22.381], [9.392, 5.644, 19.3], [1.559, 4.457, 18.224], [6.967, 2.587, 22.4], [5.402, 7.64, 19.769], [5.556, 0.842, 21.911], [6.772, 8.529, 13.822], [4.374, 0.74, 15.625], [9.558, 4.338, 23.492], [1.094, 7.554, 17.983], [8.411, 9.591, 23.921], [0.341, 4.401, 19.843], [8.824, 7.939, 17.8], [8.078, 4.337, 22.113], [0.933, 9.865, 16.287], [6.967, 6.088, 22.399], [3.154, 9.592, 23.915], [8.412, 6.091, 23.921], [1.718, 2.593, 22.378], [6.425, 9.504, 20.213], [2.868, 3.062, 17.667], [3.94, 4.762, 17.309], [6.343, 4.513, 14.754], [6.97, 9.589, 22.395], [3.282, 7.388, 16.778], [4.264, 5.72, 19.775], [5.597, 2.587, 23.872], [5.551, 4.336, 21.913], [1.717, 6.094, 22.381], [2.833, 7.844, 22.097], [1.463, 6.096, 20.268], [8.081, 7.839, 22.108], [9.557, 7.84, 23.491], [8.282, 2.459, 18.395], [6.792, 6.072, 20.26], [5.552, 7.832, 21.912], [8.411, 2.587, 23.925], [9.559, 0.84, 23.49], [5.598, 6.085, 23.872], [2.729, 6.282, 18.467], [0.301, 4.342, 21.9], [5.629, 0.821, 19.595], [4.39, 6.058, 13.814], [7.127, 0.347, 14.722], [0.354, 2.593, 23.857], [0.377, 1.267, 16.533], [6.801, 2.479, 20.234], [4.3, 4.341, 23.493], [5.596, 9.589, 23.862], [5.864, 10.394, 16.429], [6.872, 1.034, 17.933], [2.835, 0.841, 22.095], [9.377, 2.999, 16.862], [4.3, 7.84, 23.493], [1.851, 2.543, 16.066], [3.531, 8.051, 19.328], [0.546, 1.096, 19.764], [2.831, 4.346, 22.097], [0.353, 6.091, 23.858], [7.911, 6.144, 18.022], [0.306, 0.847, 21.899], [4.301, 0.84, 23.492], [1.627, 2.715, 20.309], [9.725, 0.77, 18.256], [8.084, 0.839, 22.105], [5.609, 4.249, 19.695], [3.154, 2.592, 23.908], [3.154, 6.094, 23.913], [8.797, 9.047, 14.476], [3.157, 7.191, 12.292], [5.112, 9.35, 13.119], [9.628, 1.259, 14.934], [9.592, 2.744, 19.867], [10.33, 3.902, 11.805], [10.241, 7.735, 15.933], [8.656, 5.826, 16.227], [10.174, 7.962, 19.671], [2.554, 9.411, 17.853], [7.04, 4.174, 18.217], [5.951, 8.51, 15.68], [4.688, 10.221, 18.155], [4.057, 0.804, 13.489], [1.876, 1.173, 18.204], [6.064, 7.005, 17.946], [4.952, 6.355, 16.083], [1.544, 5.921, 11.893], [8.736, 4.077, 14.818], [5.66, 10.019, 10.77]]}, "structure_after_r2SCAN": {"cell_angstrom": [10.5, 10.5, 29.0], "elements": "O Si Si O O Si Si O O Si O O O O O O Si Si O O O O O Si O O O O O Si O O Si Si Si O O O O O Si O Si O O Si O Si O O O O O O Si Si Si O Si O Si O O O O O Si Si Si O O O O O O O Hf O O Hf Hf O Hf O Hf O O Hf O O O Hf O O Hf O Hf O O Hf O O O O Hf O O O Hf Hf O O O Hf O Hf O Hf O O O Hf O Hf O Hf O O O Hf O O Hf O O Hf O Hf O O O Hf O O O Dy O O O O Nd O Nd Dy O O O Dy O O Dy O Nd Nd", "tags": "01110110100100100000110011110000010110001101001101000110001101001101100012212112121121211212222111121122221221122221211121122112121112212211212211111111111111111111", "positions_angstrom": [[3.617, 1.126, 7.209], [9.11, 3.22, 10.889], [8.551, 9.725, 11.16], [7.862, 0.246, 10.004], [2.63, 7.328, 5.382], [6.189, 2.907, 11.509], [2.28, 0.92, 11.0], [6.095, 4.151, 5.619], [7.022, 6.434, 9.828], [1.507, 3.139, 6.005], [9.418, 0.23, 5.836], [1.874, 8.133, 9.856], [2.141, 4.634, 5.766], [0.182, 6.115, 5.828], [6.107, 2.637, 9.894], [10.441, 2.784, 5.673], [6.279, 2.517, 5.81], [1.749, 6.162, 6.158], [7.219, 9.412, 6.688], [8.988, 1.961, 7.759], [1.015, 0.069, 10.432], [7.805, 2.902, 11.867], [2.459, 2.173, 5.108], [8.832, 9.543, 6.789], [7.039, 6.427, 12.965], [4.907, 7.647, 11.004], [9.539, 6.231, 11.08], [1.327, 8.618, 12.348], [9.32, 8.074, 6.393], [2.61, 7.685, 8.478], [4.846, 8.746, 6.149], [6.202, 2.205, 7.408], [6.778, 5.261, 6.61], [5.908, 5.282, 13.053], [9.443, 6.507, 6.764], [9.687, 1.917, 10.118], [7.255, 8.916, 11.627], [1.699, 2.822, 7.6], [9.465, 6.393, 8.396], [7.808, 2.2, 5.358], [0.072, 5.483, 12.171], [5.596, 4.41, 11.694], [3.26, 8.761, 5.926], [8.607, 4.275, 9.764], [5.09, 1.649, 5.093], [9.194, 1.832, 6.134], [2.936, 1.657, 9.692], [0.867, 9.002, 10.876], [9.324, 9.931, 8.287], [5.439, 1.671, 12.194], [3.969, 6.852, 8.792], [2.619, 8.9, 7.403], [6.53, 4.688, 8.11], [8.993, 0.16, 12.382], [8.789, -0.291, 13.951], [3.077, 2.262, 8.236], [6.088, 8.315, 7.055], [6.265, 6.781, 6.565], [8.628, 5.911, 9.77], [2.183, 1.818, 12.302], [3.602, 1.123, 5.578], [3.342, 10.252, 11.422], [8.343, 5.433, 6.265], [1.749, 6.509, 7.766], [9.757, 8.817, 10.623], [10.126, 5.648, 13.73], [5.746, 3.326, 8.487], [9.03, 0.911, 9.007], [5.491, 7.106, 9.628], [5.972, 8.356, 8.688], [3.092, 10.142, 5.075], [4.138, 3.494, 8.336], [4.734, 1.9, 18.625], [0.582, 7.102, 21.494], [0.631, 8.854, 23.449], [1.524, 9.017, 19.563], [1.997, 8.852, 21.974], [9.724, 4.87, 18.89], [1.929, 3.584, 17.74], [7.246, 1.845, 21.993], [5.556, 6.936, 19.414], [5.834, 0.1, 21.504], [6.638, 8.294, 13.546], [4.812, 1.072, 15.622], [9.837, 3.596, 23.085], [1.322, 6.717, 17.401], [8.69, 8.85, 23.514], [0.725, 3.632, 19.378], [9.042, 7.301, 17.675], [8.357, 3.595, 21.706], [1.232, 9.14, 15.823], [7.246, 5.346, 21.992], [3.432, 8.85, 23.508], [8.691, 5.349, 23.514], [1.996, 1.851, 21.971], [6.603, 8.793, 19.81], [3.396, 2.245, 16.968], [4.191, 4.091, 16.673], [6.41, 4.214, 14.182], [7.249, 8.847, 21.988], [3.632, 6.762, 16.433], [4.525, 4.96, 19.239], [5.876, 1.845, 23.465], [5.83, 3.595, 21.506], [1.996, 5.352, 21.974], [3.112, 7.102, 21.69], [1.782, 5.331, 19.816], [8.36, 7.097, 21.701], [9.836, 7.098, 23.084], [8.569, 1.856, 17.932], [7.039, 5.366, 19.859], [5.831, 7.091, 21.506], [8.69, 1.845, 23.518], [9.838, 0.099, 23.083], [5.876, 5.344, 23.465], [2.992, 5.469, 17.905], [0.58, 3.601, 21.493], [5.886, 0.121, 19.249], [4.598, 6.13, 13.56], [7.253, -0.035, 14.448], [0.633, 1.851, 23.45], [0.748, 0.517, 16.055], [7.068, 1.752, 19.849], [4.579, 3.599, 23.086], [5.875, 8.848, 23.455], [6.037, 10.074, 16.137], [7.172, 0.347, 17.601], [3.114, 0.1, 21.688], [9.423, 2.592, 16.36], [4.579, 7.098, 23.086], [2.282, 1.65, 15.322], [3.694, 7.29, 18.966], [0.826, 0.398, 19.275], [3.11, 3.604, 21.69], [0.632, 5.349, 23.451], [8.106, 5.52, 17.864], [0.585, 0.105, 21.492], [4.58, 0.098, 23.085], [1.906, 1.942, 19.926], [10.024, 0.202, 17.706], [8.363, 0.098, 21.698], [5.858, 3.497, 19.341], [3.433, 1.851, 23.501], [3.433, 5.352, 23.506], [8.792, 8.573, 14.095], [3.094, 7.343, 12.291], [4.951, 9.402, 13.157], [9.884, 0.589, 14.685], [9.892, 2.045, 19.396], [10.174, 3.86, 11.92], [10.134, 7.217, 15.633], [8.432, 5.422, 15.911], [10.644, 7.081, 19.256], [2.794, 8.61, 17.497], [7.238, 3.526, 17.859], [6.085, 8.159, 15.452], [4.838, 9.656, 17.756], [3.732, 0.938, 13.573], [2.164, 0.549, 17.698], [6.313, 6.477, 17.642], [5.37, 5.811, 15.784], [1.607, 5.84, 11.931], [8.777, 3.788, 14.473], [5.451, 10.13, 10.867]]}, "notes_on_the_results": {"known_limit": "Where our DFT code holds a lanthanide's 4f shell in the core, it uses pslibrary's PAW files with an added f projector. That projector was set by agreement with VASP, so a repeat in VASP isn't wholly independent. "}, "run_times": ["melt and quench of 2 cells with the learned potential PET-MAD, 64 runs (164 atoms): 3,372 to 6,911 s each on 4 vCPUs (AMD EPYC).", "r²SCAN relaxation in our DFT code, 128 runs (164 atoms): 130 to 1,704 s each on 16 vCPUs (AMD EPYC, Intel Xeon).", "HSE06 single point in our DFT code, 4 runs (164 atoms): 450 to 790 s each on 16 vCPUs (AMD EPYC)."]}